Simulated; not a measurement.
{"formula": "CuAlTiS4", "space_group": "Imma", "property": "electric field gradients and quadrupole couplings", "method": {"name": "r²SCAN", "program": "dft", "known_error": "In our tests on 74 crystals, 83 quadrupole couplings of various elements lay typically 10% from the measured ones, and within 25% four times in five, though small ones can be far off."}, "notes": ["The gradients are for atoms at rest. Vzz is the tensor's principal value of largest size. A coupling is the size of eQVzz/h, for the isotope's tabulated quadrupole moment Q (Stone, IAEA, INDC(NDS)-0833, 2021). A site's number counts its element's sites in the structure's order.", "The remaining notes are on the crystal's structure and ground state.", "r²SCAN puts Cu's and Ag's filled d levels too high, so such a compound's gap is typically 0.6 to 1.1 eV too narrow, and can close."], "caution": "Some of these results are doubtful; see the notes after them.", "values": {"sites": {"Cu": {"Vzz_1e21_V_per_m2": -1.54, "asymmetry": 0.74, "Vzz_axis": "along a", "isotope": "63Cu", "quadrupole_coupling_size_MHz": 8.19, "highest_NQR_line_MHz": 4.45}, "Al": {"Vzz_1e21_V_per_m2": 1.3, "asymmetry": 0.33, "isotope": "27Al", "quadrupole_coupling_size_MHz": 4.61, "highest_NQR_line_MHz": 1.35}, "Ti": {"Vzz_1e21_V_per_m2": 1.1, "asymmetry": 0.78, "isotope": "49Ti", "quadrupole_coupling_size_MHz": 6.58, "highest_NQR_line_MHz": 1.32}, "S1": {"Vzz_1e21_V_per_m2": 1.56, "asymmetry": 0.62, "isotope": "33S", "quadrupole_coupling_size_MHz": 2.62, "highest_NQR_line_MHz": 1.39}, "S2": {"Vzz_1e21_V_per_m2": -2.04, "asymmetry": 0.25, "isotope": "33S", "quadrupole_coupling_size_MHz": 3.43, "highest_NQR_line_MHz": 1.73}}}, "structure": {"cell": {"a": 6.977, "b": 7.048, "c": 10.061}, "sites": [["Cu", "4e", 0, 0.25, 0.622], ["Al", "4a", 0, 0, 0], ["Ti", "4c", 0.25, 0.25, 0.25], ["S", "8h", 0, 0.0093, 0.245], ["S", "8i", 0.2329, 0.25, 0.007]], "relaxed_in": "r²SCAN", "starting_structure": "a calculated one from the Alexandria database"}, "ground_state": {"method": "r²SCAN", "program": "dft", "energy_above_hull_meV_per_atom": 10, "magnetic_order": "none"}, "notes_on_the_results": {"notes": ["By Löwdin's projections, Cu's d orbitals hold 9.73 electrons, and dxy + dx²−y² − (dxz + dyz)/2 − dz² is −0.02, with z along the axis of Vzz. These counts move charge from anions to cations, so they compare only between sites with like neighbours, and to about 0.03 electron. A positive imbalance makes Vzz more positive, but uneven p orbitals, which aren't counted, often outweigh it.", "At Al, Ti, S1 and S2, a coarser mesh of k-points may change the gradient by up to a quarter, or by 0.04 × 10²¹ V/m² where it is small."]}, "run_times": {"this_property": ["r²SCAN single point with electric field gradients, 2 runs (14 atoms): 9 s (7×7×7 k-mesh) and 17 s (9×9×9 k-mesh) on 16 vCPUs (AMD EPYC).", "r²SCAN single point (14 atoms, 7×7×7 k-mesh): 13 s on 16 vCPUs (AMD EPYC).", "Together these used 10 vCPU-minutes."]}}